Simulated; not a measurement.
{"formula": "CoI2", "space_group": "P-3m1", "property": "relaxed structure and ground state", "method": {"name": "vdW-DF3-opt2", "program": "VASP 6.6.1", "in_general": "The crystal is relaxed with density functional theory in VASP, a plane-wave PAW code, using vdW-DF3-opt2, a nonlocal van der Waals functional, with spin. DFT starts from a learned potential's guess (PET-MAD or PET-OMat) where that lies near the starting structure, and from the starting structure too where the guess goes far. A few collinear magnetic orders are tried wherever a moment survives, and the relaxation keeps the starting symmetry unless such an order lowers it. All this is at 0 K, for perfectly ordered crystals, without zero-point energy, spin–orbit coupling or a Hubbard U. VASP gives the energies, forces and stresses, and our own optimiser moves the atoms and the cell, with the stress corrected for the finite cutoff.", "caveats": ["This functional's exchange is a GGA's, which makes a magnetic insulator's gap far too narrow, or closes it. In our test rev-vdW-DF2 gave NiCl₂ 1.0 eV, where HSE06 gave 4.2.", "The ground state's runs didn't search the filling of the open d or f shell, so a state of lower energy, perhaps with a gap, may have been missed."]}, "notes": ["This functional's exchange is a GGA's, which makes a magnetic insulator's gap far too narrow, or closes it. In our test rev-vdW-DF2 gave NiCl₂ 1.0 eV, where HSE06 gave 4.2."], "values": {"volume_Å3_per_atom": 26.62, "density_g_per_cm3": 6.5, "formation_energy_eV_per_atom": -0.024, "band_gap_eV": 0.0, "magnetic_order": "antiferromagnetic", "net_spin_moment_μB_per_formula_unit": 0.0, "largest_atomic_spin_moment_μB": 1.12}, "structure": {"cell": {"a": 3.857, "c": 6.198}, "sites": [["Co", "1a", 0, 0, 0], ["I", "2d", "1/3", "2/3", 0.2337]], "relaxed_in": "vdW-DF3-opt2", "starting_structure": "a calculated one from the Materials Project", "before_relaxation": {"space_group": "P-3m1", "cell": {"a": 3.892, "c": 6.634}, "sites": [["Co", "1a", 0, 0, 0], ["I", "2d", "1/3", "2/3", 0.2228]]}}, "measured": ["Measured at an unlisted temperature: a = 3.960 Å and c = 6.650 Å (Wyckoff, Crystal Structures, volume 1, 1963; COD 9009100). The relaxed volume is 11.6% smaller. Only the cell is compared, since that entry's coordinates are uncertain."], "notes_on_the_results": {"notes": ["Relaxed CoI₂: space group P-3m1, 3 atoms in the primitive cell, 26.62 Å³ per atom, 6.50 g/cm³", "Neighbours: Co has 6 I at 2.66 Å [CoI₆ octahedron, angles 87 to 93°]. I has 3 Co at 2.66 Å. The shortest Co–Co distance is 3.86 Å.", "The strongest bonds, judged by their lengths, form layers, and the shortest contact between those is I–I at 3.98 Å.", "Formation energy: −0.024 eV per atom, from ferromagnetic hcp Co (space group P6_3/mmc) and solid I₂ (space group Cmce).", "Magnetism: undecided, since the lowest states are too close to rank with confidence. One has a net moment of 1.0 μB per formula unit, and the results here are for another, which is antiferromagnetic, with no net moment. Spins are opposed in 2/3 of the Co–Co pairs at 3.86 Å. The spins form alternating (011) layers, 2.9 Å apart. The moments within atomic spheres, whose radii are about 0.4 of each atom's shortest bond and so grow with it, are Co ±1.12 μB.", "This is the lowest state found from 16 collinear starts. On the structure relaxed from parallel spins, rougher runs with fewer k-points give the states these energies in meV per Co, by the share of Co–Co pairs that are opposed: parallel, 0; this order (2/3 at 3.85 Å, all at 6.17 Å and 2/3 at 6.66 Å), +2.3; 2/3 at 3.85 Å, half at 6.17 Å and 2/3 at 6.66 Å, +7.9; 2/3 at 3.85 Å, none at 6.17 Å and 1/3 at 6.66 Å, +9.5. With each relaxed and with the full k-points, this state lies 2.1 meV per Co below parallel spins. The list leaves out further states, from +13.7 up.", "This order strains the crystal by up to 1.1%, which is averaged out in the structure above. Before that averaging, Co has 6 I (4 at 2.64 and 2 at 2.69 Å).", "Band gap (vdW-DF3-opt2): none, so it is a metal. The density of states at the Fermi level, averaged over about 0.1 eV, is 1.10 per eV per atom."]}, "run_times": {"this_calculation": ["VASP, vdW-DF3-opt2 single point, 22 runs (light settings): from 8 s (3 atoms, 240 k-points) to 2.4 min (6 atoms, 72 k-points, spin-polarised) on 16 vCPUs, summing to 20 min.", "The learned potential PET-OMat, finite-difference Hessian to precondition DFT's relaxation, 11 runs: from 7 s (3 atoms) to 12 s (6 atoms) on 4 vCPUs, summing to 1.8 min.", "VASP, vdW-DF3-opt2 relaxation, 11 runs (spin-polarised): from 1.8 min (3 atoms, 288 k-points, 3 steps) to 38 min (12 atoms, 576 k-points, 4 steps) on 16 vCPUs, summing to 2.8 h.", "VASP, vdW-DF3-opt2 single point with band energies (6 atoms, 288 k-points, bands at 214 k-points, spin-polarised): 4.7 min on 16 vCPUs (Intel Xeon).", "Together these used 51 vCPU-hours."]}}